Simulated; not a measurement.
{"formula": "Cs2TiCl2F4", "space_group": "C2/m", "property": "band gap", "method": {"name": "HSE06, without phonons or spin–orbit coupling, but for the values that name the coupling", "program": "dft", "known_error": "We have no test on such crystals, and in our tests on other compounds of early transition metals HSE06 was usually wider than the measured gap, mostly an edge of absorption, by 0.4 to 1.0 eV."}, "notes": ["Coordinates of k are in the reciprocal axes of the conventional cell."], "structure": {"cell": {"a": 10.789, "b": 6.77, "c": 5.603, "beta": 87.58}, "sites": [["Cs", "4i", 0.3501, 0, 0.7565], ["Ti", "2a", 0, 0, 0], ["Cl", "4i", 0.1594, 0, 0.2813], ["F", "8j", 0.0846, 0.1977, 0.83]], "relaxed_in": "r²SCAN+rVV10", "starting_structure": "a calculated one from the Alexandria database"}, "values": {"band_gap_eV": 4.85, "gap_type": "indirect", "valence_top_at": "zone-boundary point k = (0, 0, 0.5)", "conduction_bottom_at": "zone-boundary point k = (0.5, 0.5, 0.5)", "least_direct_gap_eV": 4.88, "least_direct_gap_at": "zone-boundary point k = (0, 0, 0.5)", "band_gap_with_spin_orbit_eV": 4.84}, "ground_state": {"method": "r²SCAN+rVV10", "program": "dft", "energy_above_hull_meV_per_atom": 42, "band_gap_eV": 3.66, "magnetic_order": "none"}, "notes_on_the_results": {"notes": ["The gap with spin–orbit coupling is HSE06's, less the 0.01 eV that the coupling takes from the gap in r²SCAN on this structure."]}, "run_times": {"this_property": ["HSE06 single point with band energies (9 atoms, 36 k-points, bands at 3 k-points): 9 s on 16 vCPUs (Intel Xeon).", "r²SCAN single point, 2 runs (9 atoms): 8 s (50 k-points) and 16 s (192 k-points) on 4 vCPUs (Intel Xeon).", "r²SCAN single point with band energies, 2 runs (9 atoms, 50 k-points): 20 s (bands at 52 k-points) and 23 s (bands at 95 k-points) on 4 vCPUs (Intel Xeon).", "r²SCAN+SOC single point with band energies (9 atoms, 50 k-points, with a search for the band edges over many further k-points): 11 s on 16 vCPUs (Intel Xeon).", "Together these used 9.8 vCPU-minutes.", "Of these, the runs added for a study of the band edges with spin–orbit coupling (methods run: r²SCAN, r²SCAN+SOC) used 7.4 vCPU-minutes.", "A calculation may also rest on runs that weren't added for it."]}}